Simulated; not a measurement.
{"formula": "Sc6AsP3S2", "space_group": "C2/m", "property": "orbital make-up of the electronic states", "method": {"name": "r²SCAN, with Löwdin's projections of the states", "program": "our DFT code", "known_error": "In our tests on 61 crystals, our DFT code and VASP agreed within 0.05 eV on a centre and 1 point on a share nine times in ten, but another choice of orbitals often changes a share by 10 to 60% of itself, and typically moves a centre by 0.1 eV, or by 0.3 for an early metal's d and 0.7 for a metal's p."}, "notes": ["Our DFT code projects the states on free atoms' orbitals, made orthogonal by Löwdin's method, and our own script averages over energy, so counts and shares are approximate.", "A shell's centre is the mean energy of the middle 80% of its filled states, over all its element's atoms, and its marks are the means around their 10% and 90% points. Its count includes its share of the bonds, so a formally empty shell has one too.", "Energies are from the Fermi level, and states are counted down to −17 eV. A shell may have gaps between its marks, so its centre is a mean and needn't be a level. Weight in a distant band can pull a mark far out, and the centre too.", "Densities of states are of both spins, and are converged to about 5%, except beside narrow peaks and in dips. Those at the Fermi level are averaged over about 0.1 eV, so beside a steep edge they take in its tail.", "The rest of the states lies in shells that aren't named, such as most elements' outer s, or in no orbital, as between the atoms. Most metals' empty p shells aren't projected on, so their neighbours' counts and shares take in part of that weight.", "The d shell of Sc is wide enough to take in part of the neighbours' states, so its weight in the filled states and at the Fermi level can be too high."], "values": {"filled_shells": {"Sc 3d": {"electrons_per_atom": 1.8, "centre_eV": -3.4, "lower_mark_eV": null, "upper_mark_eV": -0.7}, "As 4s": {"electrons_per_atom": 1.6, "centre_eV": -11.33, "lower_mark_eV": -11.9, "upper_mark_eV": -10.2}, "As 4p": {"electrons_per_atom": 4.1, "centre_eV": -3.14, "lower_mark_eV": -5.1, "upper_mark_eV": -1.9}, "P 3p": {"electrons_per_atom": 4.1, "centre_eV": -3.41, "lower_mark_eV": -5.1, "upper_mark_eV": -2.3}, "S 3p": {"electrons_per_atom": 4.8, "centre_eV": -5.05, "lower_mark_eV": -6.1, "upper_mark_eV": -3.4}}, "states_at_the_fermi_level_per_eV_per_atom": 0.28, "mean_states_per_eV_per_atom_in_ranges_from_the_fermi_level": {"−1.5 to 0 eV": 0.13, "−0.3 to 0 eV": 0.24, "0 to 0.3 eV": 0.33, "0 to 1.5 eV": 0.62}, "shares_at_the_fermi_level_percent": {"Sc 3d": 83, "P 3p": 5, "S 3p": 3, "As 4p": 2, "the rest": 6}, "states_at_the_fermi_level_per_eV_per_atom_of_its_element": {"Sc 3d": 0.46, "As 4s": 0.002, "As 4p": 0.075, "P 3p": 0.06, "S 3p": 0.056}}, "structure": {"cell": {"a": 16.389, "b": 3.752, "c": 7.523, "beta": 103.48}, "sites": [["Sc", "4i", 0.1646, 0, 0.5891], ["Sc", "4i", 0.169, 0, 0.0787], ["Sc", "4i", 0.4987, 0, 0.2549], ["As", "2a", 0, 0, 0], ["P", "2c", 0, 0, 0.5], ["P", "4i", 0.3329, 0, 0.1675], ["S", "4i", 0.3318, 0, 0.6638]], "relaxed_in": "r²SCAN", "starting_structure": "a calculated one from the Alexandria database"}, "ground_state": {"method": "r²SCAN", "program": "our DFT code", "energy_above_hull_meV_per_atom": 5, "magnetic_order": "none"}, "notes_on_the_results": {"notes": ["Part of Sc 3d lies far down, among the s bands, which pull its lower mark down to −8.4 eV, so that isn't given as a value.", "Within 1.5 eV of the Fermi level the density of states, per eV and atom and averaged over about 0.1 eV, is highest (1.15) at the upper end of that range. Within 1.5 eV of the Fermi level it is lowest (0.076) at −1.10 eV."]}, "run_times": {"this_property": ["Our DFT code, r²SCAN single point with density of states (12 atoms, 500 k-points, 2,916-point k-mesh for the density of states): 75 s on 16 vCPUs (AMD EPYC)."]}}